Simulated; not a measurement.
{"formula": "GeTa2O6", "space_group": "Cc", "property": "thermal expansion", "method": {"name": "the quasi-harmonic approximation to first order (Grüneisen's relation), by finite displacements in r²SCAN", "program": "The DFT code for the forces and stresses, with our own scripts for the phonons and their sums", "known_error": "In our test of r²SCAN on 31 insulators without moments, mostly simple and all bonded in three dimensions, the mean coefficient near 300 K was typically 9% from the measured one, and nine in ten were within 20%, while the seven whose axes were compared, all uniaxial, were typically 1 × 10⁻⁶/K off along an axis and 4 at worst, which a crystal that expands more may exceed."}, "notes": ["The phonons are frozen waves at 4 special wavevectors, in supercells of up to 36 atoms, with the crystal pulled and pushed by up to 0.8%.", "The modes and the stiffness are kept as at 0 K, so above 300 K a real crystal's coefficient usually rises further than these do.", "The full quasi-harmonic approximation, which lets the crystal soften as it swells and here, as a simplification, takes each frequency as a straight line in the strain, tends to overshoot in insulators.", "The listed modes are at the volume of 0 K, and their Grüneisen parameters are for pressure from all sides. A single mode's is less sure than a group's, above all at a low frequency.", "Left out are defects, melting and other changes of phase, and any anharmonicity beyond the modes' shift with strain.", "A mean coefficient is over the directions, and at one temperature unless a range is named. The bulk moduli are Reuss's bound. Those at 0 and 300 K are the static lattice's at those temperatures' volumes, so they have only the softening that comes from swelling. The modes are grouped by frequency, and their Grüneisen parameters are weighted by heat capacity. Those, the thermal pressures and any compliances are at the volume of 0 K with zero-point motion, and the mean coefficient is the thermal pressure over three times the modulus there.", "Wavevectors q are in the reciprocal axes of the conventional cell.", "The values leave out spin–orbit coupling.", "The remaining notes are on the crystal's structure and ground state.", "The gap in r²SCAN is typically 20 to 30% too narrow, by our tests."], "caution": "Some of these results are doubtful; see the notes after them.", "values": {"mean_linear_expansion_at_300_K_1e-6_per_K": 3.4, "expansion_by_axis_at_300_K_1e-6_per_K": {"a": 4.6, "b": 1.4, "c": 4.3}, "principal_expansions_at_300_K_1e-6_per_K": [1.2, 1.4, 7.7], "mean_linear_expansion_by_temperature_1e-6_per_K": {"100 K": 0.9, "200 K": 2.4, "300 K": 3.4, "400 K": 4.0, "500 K": 4.3, "700 K": 4.7, "1000 K": 4.9, "1300 K": 5.0}, "mean_linear_expansion_from_300_to_1000_K_1e-6_per_K": 4.5, "fully_quasi_harmonic_expansion_at_300_K_1e-6_per_K": 3.5, "mean_gruneisen_parameter_at_300_K": 0.5, "mean_frequency_by_third_of_the_modes_cm-1": {"lowest": 138, "middle": 312, "highest": 615}, "gruneisen_parameter_by_third_of_the_modes": {"lowest": 0.2, "middle": 0.5, "highest": 1.0}, "part_of_mean_expansion_by_third_of_the_modes_1e-6_per_K": {"lowest": 0.6, "middle": 1.3, "highest": 1.6}, "thermal_pressure_at_300_K_MPa_per_K": 1.2, "zero_point_swelling_percent_of_volume": 0.5, "volume_at_300_K_Å3_per_atom": 12.73, "density_at_300_K_g_per_cm3": 7.69, "static_bulk_modulus_GPa": 122, "bulk_modulus_at_0_K_GPa": 120, "bulk_modulus_at_300_K_GPa": 120, "heat_capacity_at_constant_pressure_at_300_K_J_per_K_mol_atoms": 19.2, "specific_heat_at_300_K_J_per_g_K": 0.326, "calculated_wavevectors": [{"at": "q = (1, 0, 0)", "percent_of_zone": 25.0, "modes_as_cm-1_and_gruneisen_parameter": [[38, 0.9], [43, 1.1], [66, 0.3], [77, 0.8], [77, 0.9], [89, 1.0], [107, 0.7], [117, 0.6], [125, -1.1], [128, 0.0], [140, 0.1], [168, -1.5], [177, 0.08], [178, -0.06], [182, -0.3], [199, -0.66], [204, -0.49], [213, 1.06], [230, 0.13], [232, 1.07], [239, 0.64], [247, -0.43], [257, 0.57], [261, 0.92], [271, 0.42], [284, 0.23], [301, -0.32], [303, 0.58], [317, 0.78], [321, 0.29], [354, 1.07], [374, 0.79], [385, 0.6], [393, 0.61], [400, 0.64], [400, 0.9], [421, 0.63], [440, 0.67], [450, 0.99], [462, 1.21], [463, 0.76], [471, 1.1], [491, 1.11], [561, 1.75], [573, 1.2], [575, 1.41], [662, 0.94], [673, 0.91], [709, 1.09], [711, 1.02], [728, 0.8], [887, 0.63], [906, 0.53], [933, 0.55]]}, {"at": "q = (1, 0, 1/2)", "percent_of_zone": 25.0, "modes_as_cm-1_and_gruneisen_parameter": [[77, 1.3], [77, 1.3], [93, -0.1], [93, -0.1], [111, 0.3], [111, 0.3], [135, 0.1], [135, 0.1], [149, 0.3], [149, 0.3], [160, -0.2], [160, -0.2], [178, 0.51], [178, 0.51], [186, 0.07], [186, 0.07], [203, -0.19], [203, -0.19], [219, 0.41], [219, 0.41], [251, 0.5], [251, 0.5], [258, 0.16], [258, 0.16], [293, 1.05], [293, 1.05], [316, 0.29], [316, 0.29], [343, 0.62], [343, 0.62], [366, 0.68], [366, 0.68], [380, 0.77], [380, 0.77], [406, 0.53], [406, 0.53], [423, 0.53], [423, 0.53], [455, 0.93], [455, 0.93], [471, 1.27], [471, 1.27], [507, 1.18], [507, 1.18], [567, 1.53], [567, 1.53], [614, 1.19], [614, 1.19], [742, 0.99], [742, 0.99], [866, 0.6], [866, 0.6], [915, 0.55], [915, 0.55]]}, {"at": "q = (1/2, 1/2, 0)", "percent_of_zone": 25.0, "modes_as_cm-1_and_gruneisen_parameter": [[73, 0.2], [75, 0.8], [81, 0.5], [98, 0.4], [104, 0.7], [122, 0.2], [129, 0.0], [135, 0.0], [143, -0.6], [148, -0.3], [151, 0.6], [160, 0.2], [168, 0.5], [170, 0.56], [174, -0.62], [189, 0.44], [206, -0.26], [213, 0.32], [215, -0.15], [237, 0.41], [243, 0.41], [250, 0.47], [259, 0.39], [282, 0.39], [287, 0.42], [292, 0.35], [296, 0.04], [307, 0.41], [326, 0.27], [343, 1.22], [348, 0.55], [356, 1.04], [359, 0.95], [380, 0.46], [391, 0.39], [402, 0.56], [409, 0.42], [441, 1.18], [455, 0.83], [467, 0.88], [485, 1.27], [489, 1.04], [502, 1.08], [507, 1.2], [556, 1.75], [569, 1.49], [622, 1.33], [665, 0.95], [686, 0.53], [756, 0.85], [769, 0.95], [827, 0.83], [931, 0.51], [957, 0.53]]}, {"at": "q = (1/2, 1/2, 1/2)", "percent_of_zone": 25.0, "modes_as_cm-1_and_gruneisen_parameter": [[66, 0.1], [72, -0.1], [81, 0.5], [85, 0.2], [93, 0.3], [104, 0.0], [107, 0.1], [109, 0.1], [110, 0.1], [132, 0.7], [157, 0.0], [164, 0.0], [178, 0.08], [184, -0.12], [193, 0.16], [205, 0.2], [216, 0.49], [218, 0.4], [235, 0.37], [244, 0.3], [250, 0.07], [257, 0.23], [274, 0.11], [278, 0.01], [290, 0.8], [296, 0.71], [324, 0.38], [331, 0.32], [335, 0.4], [341, 0.75], [356, 0.7], [359, 0.65], [368, 0.69], [375, 1.32], [380, 0.66], [387, 1.24], [395, 0.63], [416, 0.75], [451, 1.03], [454, 0.88], [465, 0.95], [467, 0.95], [486, 1.21], [518, 1.14], [558, 1.58], [574, 1.27], [591, 1.17], [593, 1.32], [730, 1.04], [731, 1.03], [859, 0.58], [863, 0.57], [900, 0.61], [905, 0.59]]}]}, "structure": {"cell": {"a": 16.9, "b": 4.856, "c": 5.547, "beta": 90.03}, "sites": [["Ge", "4a", 0, 0.1912, 0], ["Ta", "4a", 0.1637, 0.2474, 0.3718], ["Ta", "4a", 0.3268, 0.2544, 0.0341], ["O", "4a", 0.0618, 0.0775, 0.2991], ["O", "4a", 0.1348, 0.4578, 0.6354], ["O", "4a", 0.2103, 0.0627, 0.0495], ["O", "4a", 0.2738, 0.436, 0.3448], ["O", "4a", 0.3502, 0.044, 0.7607], ["O", "4a", 0.4235, 0.4244, 0.0804]], "relaxed_in": "r²SCAN", "starting_structure": "a guess, made by putting other elements into another crystal's structure, and relaxing or resizing it with learned potentials"}, "ground_state": {"method": "r²SCAN", "program": "dft", "energy_above_hull_meV_per_atom": 18, "magnetic_order": "none"}, "notes_on_the_results": {"notes": ["As a check, a set that samples the zone more coarsely (2 special wavevectors, in supercells of up to 36 atoms) gives a mean coefficient of 3.4 × 10⁻⁶/K and a mean Grüneisen parameter of 0.49, both at 300 K. In one direction the two sets' coefficients differ by up to 0.7 × 10⁻⁶/K. Both sets were chosen from the lattice alone, since none of the learned potentials could guide the choice.", "In the coarser set of wavevectors, the Grüneisen parameters of the groups of modes differ by up to 0.03, and their mean frequencies by up to 2%.", "Modes with a negative Grüneisen parameter cancel 8% of what the rest adds to the mean coefficient. In the coarser set that share is 13%.", "In so low a symmetry the expansion's principal directions needn't be the cell's axes. That of the lowest coefficient lies at 46° to a, 90° to b and 44° to c, and that of the highest at 44° to a, 90° to b and 46° to c. At the rate that holds at 300 K, β changes by +0.37° for each 1000 K.", "In DFT the crystal has no imaginary mode at the wavevectors that were calculated for these numbers, at the volume that it has at rest. But in the learned potentials PET-OMAD, PET-MAD and PET-OMat, which relax the structure in place of DFT, the crystal has imaginary modes of 37i, 37i and 32i cm⁻¹ at rest or under a slight strain. None of the distortions that DFT tried, which a separate search in learned potentials chose and which were frozen in with nothing relaxed, lowers its energy by as much as 0.3 meV per atom. If it has a very soft mode after all, so few wavevectors miss what that adds.", "A separate calculation of its harmonic spectrum, by frozen waves, found no imaginary mode at its own wavevectors."]}, "run_times": {"this_property": ["The learned potential PET-OMAD, relaxation, and quasi-harmonic phonons in supercells (18-atom unit cell): 99 s on 16 vCPUs (AMD EPYC).", "The learned potential PET-MAD, relaxation, and quasi-harmonic phonons in supercells (18-atom unit cell): 2.3 min on 16 vCPUs (AMD EPYC).", "The learned potential PET-OMat, relaxation, and quasi-harmonic phonons in supercells (18-atom unit cell): 2.0 min on 16 vCPUs (AMD EPYC).", "The learned potential PET-MAD, search for soft phonons and shears in small supercells, with nothing relaxed (18-atom unit cell, 6 irreducible q-points): 66 s on 4 vCPUs (AMD EPYC).", "The learned potential PET-OMat, search for soft phonons and shears in small supercells, with nothing relaxed (18-atom unit cell, 6 irreducible q-points): 49 s on 4 vCPUs (AMD EPYC).", "r²SCAN single point, 1301 runs: from 10 s (18 atoms, 192 k-points) to 30 s (36 atoms, 36 k-points) on 16 vCPUs, summing to 6.9 h.", "r²SCAN single point, 82 runs (18 atoms, 120 k-points): 21 to 33 s each on 4 vCPUs (AMD EPYC), summing to 36 min.", "Together these used 114 vCPU-hours."]}}